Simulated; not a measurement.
{"formula": "ScPO4", "space_group": "I4_1/amd", "property": "point defect", "of": {"defect": "Sc vacancy"}, "method": {"name": "r²SCAN supercell at one k-point, searched from several starting structures in PBEsol, corrected for its size, and set against HSE06's band edges", "program": "VASP 6.6.1, with our DFT code for the band edges and the permittivity, and pydefect 0.10.1 for the correction", "known_error": "This sort of defect wasn't checked systematically, but donors' levels deeper than 0.1 eV were 0.4 eV from measured ones on average, and anion vacancies' 0.6 eV, and localised holes were up to 0.8 eV too deep; formation energies were 0.5 eV off for Schottky and Frenkel pairs, nearly all in halides, and a like calculation of neutral oxygen vacancies was 0.8 eV off."}, "notes": ["Charges from +3 to −3 were calculated, in a supercell of 96 atoms whose images lie 11.0 Å apart. There, at one mean-value k-point, away from Γ, VASP relaxed 43 defect structures with PBEsol, and then, with r²SCAN, the best at each charge that the defect held. A relaxation stops, often at its first step in the second functional, once it is predicted to gain under 4 meV more in the first or 8 meV in the second, and that gain is counted. One that runs out of steps may have up to 50 meV left. The size correction (after Kumagai and Oba) uses a static permittivity of 10.2 to 12.7 by axis.", "The remaining notes are on the crystal's structure and ground state.", "The gap in r²SCAN is typically 20 to 30% too narrow, by our tests."], "caution": "Some of these results are doubtful; see the notes after them.", "values": {"host_band_gap_eV": 6.7, "stable_charges": null, "transition_levels": [{"charges": "-1/-2", "above_valence_band_eV": null, "below_conduction_band_eV": null}, {"charges": "-2/-3", "above_valence_band_eV": 2.12, "below_conduction_band_eV": 4.57, "kind": "hole localised at the defect"}], "formation_energy_with_fermi_level_at_valence_band_top_eV": {"+1": 6.53, "-1": null, "-2": 9.33, "-3": 11.46}, "formation_energy_with_fermi_level_in_mid_gap_eV": 1.41, "growth_for_these_energies": {"favours_the_defect": "most", "chemical_potentials_from_elements_at_0_K_eV": {"Sc": -9.37}, "in_equilibrium_with": ["O₂ gas at 1000 K and 1 bar", "solid ScP₃O₉ from the Materials Project"]}, "opposite_growth": {"chemical_potentials_from_elements_at_0_K_eV": {"Sc": -4.04}, "in_equilibrium_with": ["elemental P", "solid Sc₂O₃ from the Materials Project"], "adds_to_formation_energy_eV": 5.33}, "unpaired_electrons": {"-2": 1, "-3": 0}, "capture_of_a_carrier": {"charge_before": -2, "captures": "electron", "zero_phonon_line_eV": 4.58, "relaxation_energy_eV": 1.27, "mean_phonon_energy_meV": 82, "huang_rhys_factor": 15.4, "classical_barrier_to_nonradiative_capture_eV": 2.16, "emission_peak_if_radiative_eV": 3.31, "emission_width_at_300_K_eV": 0.79}}, "structure": {"origin_choice": 2, "cell": {"a": 6.591, "c": 5.793}, "sites": [["Sc", "4a", 0, 0.75, 0.125], ["P", "4b", 0, 0.25, 0.375], ["O", "16h", 0, 0.0698, 0.2065]], "relaxed_in": "r²SCAN", "starting_structure": "a measured one from the Crystallography Open Database"}, "ground_state": {"method": "r²SCAN", "program": "our DFT code", "energy_above_hull_meV_per_atom": 0, "magnetic_order": "none"}, "notes_on_the_results": {"notes": ["Aligned by the mean electrostatic potential, HSE06's valence-band top lies 0.81 eV below r²SCAN's, and its conduction-band bottom 0.65 eV above r²SCAN's, whose gap is 5.24 eV with the supercell's settings. Unless it is said below, a deep level stays put while those edges move, so its depth changes by that edge's shift.", "The level (−1/−2) isn't given: a further hole may well be held like the one before it, but this method can't show how deeply. At the level (−2/−3) the hole is localised on a single O (one with 1 P and 1 Sc neighbours). Its energy is taken from the orbital that it empties, in the distorted cell with that orbital filled, since r²SCAN would spread it out, and moves with the valence-band top from r²SCAN to HSE06.", "At a charge of −3, its 8 nearest O (at first 2.16 to 2.26 Å away) move about 0.1 Å outwards. At a charge of +1, one O atom nearby moves 1.9 Å, and then has 2 O at 1.43 to 1.53 Å. At a charge of −2 the defect has the localised hole. 65% of its orbital is on one O, with 17% on another O nearby. The first O's bond to P, of 1.50 Å, lengthens by 0.06 Å, and its bond to Sc, of 2.03 Å, lengthens by 0.22 Å.", "At a charge of −2 the defect can capture an electron from the conduction-band bottom, which frees 4.58 eV. The atoms then move, by 1.7 amu^½ Å in mass-weighted distance, and give 1.27 eV to phonons, so the emission peaks at 3.31 eV. Of that relaxation, 0.46 eV is the correction for the cell's size, mostly for the ions' polarisation beyond it. The motion and its forces are only those within the cell. By the forces that set off that motion, the phonons' mean energy is 82 meV, and so the Huang–Rhys factor is 15. That makes the band 0.76 eV wide at half its height in the cold, and 0.79 eV at 300 K. The two states' parabolas cross 2.2 eV up, which is the classical barrier to capture without light. Any error in HSE06's gap passes into these energies. Stiff modes rule the phonons' mean energy, so the Huang–Rhys factor is a lower bound. The electron is taken from its band's edge, though by this method it first traps itself in this crystal, by 0.70 eV, which would lower the zero-phonon line by as much. In our tests in GaN, this method's emission peaks were 0.15 to 0.9 eV too low.", "At a charge of −1 at least one starting structure didn't settle, or rearranged the whole cell, and is left out. At a charge of −1 or above, the vacancy's holes can bond the anions around it in many ways. So further starting structures brought those anions together, or moved one towards the empty site. The most promising new structures, if any, were also relaxed in r²SCAN, and count where it finds them clearly lower. A still lower one isn't ruled out.", "These further numbers aren't settled. States at a charge of +2 and −1 aren't counted, since this method can't put a further, loosely held hole on the same footing as the trapped first one. If they are counted, then by r²SCAN's own states, at +3, +2, +1, 0, −1, −2 and −3, without the trapped one, (+2/−1) lies 0.86 eV above the valence-band top, and (−1/−2) lies 1.48 eV above the valence-band top.", "By this method a hole also traps itself in the perfect crystal, by 0.40 eV, so no more than the rest of its depth binds it to the defect. Whether a charge more positive than −1 is stable isn't known, since that turns on an energy that this method can't give.", "These numbers aren't settled, and are only for information. The charges that came out stable are +1, −2 and −3. With the Fermi level at the valence-band top, the formation energy came out at 7.68 eV at a charge of 0 and 9.08 eV or less at −1. A bound isn't a run's energy, but that of the next charge with a weakly bound carrier added. Counted from the valence-band top, the runs put the level (+1/−2) at 0.94 eV.", "O₂ is taken as no richer than at 1000 K and 1 bar, and all else is at 0 K. With the Fermi level less than 2.88 eV below the conduction-band bottom its energy is below zero, so it would form until it had pushed the Fermi level back.", "The size correction reaches 2.0 eV, so the energy at a charge of −3 is less sure. Only the nearest neighbours are listed, so longer bonds may be left out. HSE06 often makes so wide a gap too narrow, by a few tenths of an eV or, in the widest, by over 2 eV, so levels may lie further from one edge or both than is given, and one just inside the true gap may be missed. The edges' error also passes into the formation energies of charged states, and of those with a shallow or localised carrier."]}, "run_times": {"this_property": ["Our DFT code, r²SCAN single point (12 atoms, 72 k-points): 6 s on 4 vCPUs (Intel Xeon Platinum 8375C).", "Our DFT code, HSE06 single point with band energies (12 atoms, 45 k-points, bands at 3 k-points): 20 s on 16 vCPUs (AMD EPYC).", "Our DFT code, r²SCAN single point with band energies (12 atoms, 192 k-points, bands at 4 k-points): 6 s on 4 vCPUs (AMD EPYC).", "Our DFT code, r²SCAN DFPT Γ-point phonons, permittivity and Born charges with their ground state (12 atoms, 72 k-points, further k-points of its own for the field's response): 12 s on 16 vCPUs (Intel Xeon).", "pydefect, finite-size charge corrections, 55 runs: 2 to 5 s each on 4 vCPUs, summing to 2.5 min.", "Its runs, timed or not, include those on the perfect crystal, and any on an element, but not those behind its hull of competing phases."]}}